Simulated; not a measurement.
{"formula": "Y4GeSbSe2", "space_group": "P2/m", "property": "optical response and colour of a metal", "method": {"name": "r²SCAN+rVV10", "program": "dft", "known_error": "In our tests on 21 metals, its reflectance near 633 nm missed the measured one by 4 percentage points in the median, but by 19 to 28 in copper, TiN and AuAl₂, and in an earlier test by 38 in VN."}, "notes": ["The spectrum is that of independent particles, without local fields or spin–orbit coupling. The free electrons' damping isn't calculated, but taken as 0.1 eV. The transitions between bands are smeared by 0.1 eV, and their lifetimes, which would smooth peaks and dips, are left out.", "A reflectance is a flat surface's at normal incidence, and the colour is that of its mirror reflection in daylight. They and ε are means over polarisations. The film is free-standing and has that mean ε, and the sunlight is AM1.5G. The sphere is far smaller than the wavelength, and a value for a range is a mean over photon energy.", "The lowest plasmon is taken as the first energy at which ε₁ rises through zero with an ε₂ under 2, or under 5 if that zero is sharp. The strongest peak of energy loss can lie far higher."], "values": {"unscreened_plasma_energy_of_free_electrons_eV": 3.71, "least_unscreened_plasma_energy_over_polarisations_eV": 3.63, "polarisation_of_plasmon_and_onset": "none, as they are those of the mean ε", "lowest_plasmon_eV": 0.98, "interband_onset_eV": null, "width_of_clear_window_above_plasmon_eV": 0.0, "reflectance_percent": {"450 nm": 33, "550 nm": 33, "633 nm": 35, "650 nm": 35}, "permittivity_at_633_nm": {"ε1": 7.0, "ε2": 9.4}, "interband_ε2": {"0.5 eV": 2.5, "0.75 eV": 0.52, "1 eV": 1.2, "1.25 eV": 4.6, "1.5 eV": 7.1, "2 eV": 9.2, "3 eV": 8.3, "5 eV": 8.3}, "colour_CIELAB": {"L*": 65, "a*": 1, "b*": 1, "C*": 1}, "sunlight_absorbed_by_an_opaque_piece_percent": 63, "daylight_through_a_10_nm_film_percent": 43, "width_of_hyperbolic_range_eV": 0.0, "absorption_of_a_small_sphere_in_water_um2_per_um3": {"400 to 700 nm": 14, "700 to 1350 nm": 8.0}, "mean_interband_ε2_from_800_to_2500_nm": 2.9}, "structure": {"cell": {"a": 7.208, "b": 4.172, "c": 7.263, "beta": 109.41}, "sites": [["Y", "2m", 0.2485, 0, 0.7622], ["Y", "2n", 0.2412, 0.5, 0.2361], ["Ge", "1a", 0, 0, 0], ["Sb", "1f", 0, 0.5, 0.5], ["Se", "1e", 0.5, 0.5, 0], ["Se", "1g", 0.5, 0, 0.5]], "relaxed_in": "r²SCAN+rVV10", "starting_structure": "a calculated one from the Alexandria database"}, "ground_state": {"method": "r²SCAN+rVV10", "program": "dft", "energy_above_hull_meV_per_atom": 35, "magnetic_order": "none"}, "notes_on_the_results": {"notes": ["The free electrons' plasma energy is 3.71 eV (3.8 along b, 3.7 nearly perpendicular to the bc plane and 3.6 at 4° from c). With the transitions between bands, the lowest plasmon lies at 0.98 eV, where the mean ε₁ rises through zero and ε₂, with the free electrons' part, is 2.5. With such a loss a zero counts only if its width is under a fifth of its energy, and this one's width is 0.12 eV, which depends on the assumed damping.", "Up to 8 eV, the mean ε₂ of the transitions between bands has local peaks of 9.2 at 2.0 eV and 8.5 at 4.9 eV. It is already over 1 at 0.3 eV, the lowest energy that is looked at, so no onset is given. But it falls under 1 higher up. Counting only energies below 5 eV, it stays there longest from 0.63 eV, and that stretch ends at 0.98 eV. It is over 1 at the plasmon, so no clear window, in which it would stay under 1, opens there.", "Between 0.5 and 5 eV, a small sphere of it in water absorbs with its most prominent peak at 0.89 eV, where its cross-section for each volume is 31 μm² per μm³ and ε is −2.7 + 2.2i for the polarisation that absorbs most. By 5 eV that cross-section has risen further, to 44. The sphere's plasmon needs ε₁ near −3.5 and a small ε₂.", "From 5.75 eV to 6.95 eV, ε₁ is negative for one polarisation and positive for another, and that is the widest of several such stretches. But to count as hyperbolic it has to be larger in size than ε₂ in both, and no such range is 0.05 eV wide. Within that stretch it comes nearest at 6.60 eV, where ε is −1.0 + 7.3i at 7° from c and 0.95 + 7.0i nearly perpendicular to the bc plane."]}, "run_times": {"this_property": ["r²SCAN+rVV10 single point with independent-particle optics (8 atoms, 288 k-points, 72-point k-mesh for the optics, 132 bands, k·p interpolation between the k-points): 32 s on 16 vCPUs (AMD EPYC)."]}}